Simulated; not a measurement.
{"formula": "PtCrO4", "space_group": "I4_1md", "property": "orbital make-up of the electronic states", "method": {"name": "r²SCAN, with Löwdin's projections of the states", "program": "our DFT code", "known_error": "In our tests on 61 crystals, our DFT code and VASP agreed within 0.05 eV on a centre and 1 point on a share nine times in ten, but another choice of orbitals often changes a share by 10 to 60% of itself, and typically moves a centre by 0.1 eV, or by 0.3 for an early metal's d and 0.7 for a metal's p."}, "notes": ["Our DFT code projects the states on free atoms' orbitals, made orthogonal by Löwdin's method, and our own script averages over energy, so counts and shares are approximate.", "A shell's centre is the mean energy of the middle 80% of its filled states, over all its element's atoms, and its marks are the means around their 10% and 90% points. Its count includes its share of the bonds, so a formally empty shell has one too.", "What a shell has below the lowest energy that is counted, as in the 2s bands of N, O and F, is left out, so its count can be short.", "Energies are from the Fermi level, and states are counted down to −12 eV. A shell may have gaps between its marks, so its centre is a mean and needn't be a level. Weight in a distant band can pull a mark far out, and the centre too.", "Densities of states are of both spins, and are converged to about 5%, except beside narrow peaks and in dips. Those at the Fermi level are averaged over about 0.1 eV, so beside a steep edge they take in its tail.", "The rest of the states lies in shells that aren't named, such as most elements' outer s, or in no orbital, as between the atoms. Most metals' empty p shells aren't projected on, so their neighbours' counts and shares take in part of that weight.", "These states are calculated without spin–orbit coupling, which would split Pt 5d.", "The remaining notes are on the crystal's structure and ground state.", "Without a U, r²SCAN can turn an insulating oxide or halide with moments into a metal.", "r²SCAN can give a metal moments that are too large, or that the real one lacks, and can choose the wrong order."], "structure": {"cell": {"a": 6.335, "c": 6.086}, "sites": [["Pt", "4a", 0, 0, 0], ["Cr", "4a", 0, 0, 0.4927], ["O", "8b", 0, 0.3031, 0.5043], ["O", "8b", 0, 0.3096, 0.99]], "relaxed_in": "r²SCAN", "starting_structure": "a calculated one, made by putting other elements into a structure from the Materials Project or the Crystallography Open Database and relaxing it with the learned potential PET-OMat"}, "values": {"filled_shells": {"Pt 5d": {"electrons_per_atom": 7.5, "centre_eV": -4.7, "lower_mark_eV": -7.9, "upper_mark_eV": -1.3}, "Cr 3d": {"electrons_per_atom": 4.0, "centre_eV": -3.27, "lower_mark_eV": -6.9, "upper_mark_eV": -0.8}, "O 2p": {"electrons_per_atom": 4.9, "centre_eV": -4.46, "lower_mark_eV": -7.6, "upper_mark_eV": -1.4}}, "states_at_the_fermi_level_per_eV_per_atom": 0.31, "mean_states_per_eV_per_atom_in_ranges_from_the_fermi_level": {"−1.5 to 0 eV": 0.44, "−0.3 to 0 eV": 0.31, "0 to 0.3 eV": 0.35, "0 to 1.5 eV": 0.16}, "shares_at_the_fermi_level_percent": {"O 2p": 49, "Cr 3d": 33, "Pt 5d": 14, "the rest": 3}, "states_at_the_fermi_level_per_eV_per_atom_of_its_element": {"Pt 5d": 0.27, "Cr 3d": 0.61, "O 2p": 0.23}}, "ground_state": {"method": "r²SCAN", "program": "our DFT code", "energy_above_hull_meV_per_atom": 0, "magnetic_order": "ferromagnetic"}, "notes_on_the_results": {"notes": ["Within 1.5 eV of the Fermi level the density of states, per eV and atom and averaged over about 0.1 eV, is highest (0.80) at the lower end of that range. Within 1.5 eV of the Fermi level it is lowest (0.004) at +0.85 eV."]}, "run_times": {"this_property": ["Our DFT code, r²SCAN single point with density of states (12 atoms, 8×8×8 k-mesh, 15×15×15 k-mesh for the density of states, spin-polarised): 63 s on 16 vCPUs (AMD EPYC)."]}}